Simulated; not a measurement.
{"formula": "WSe2", "space_group": "P6_3/mmc", "property": "the optical frequencies, with the atoms that move in each", "method": {"name": "lattice dynamics at Γ, starting from the crystal as relaxed in revPBE+D3", "program": "our DFT code", "run_in": "revPBE+D3", "as_run": ["Our DFT code calculated the vibrations at Γ by perturbation theory in revPBE+D3, for the relaxed crystal."], "in_general": "The harmonic frequencies at the zone centre of the primitive cell are calculated in the ground state's own method and magnetic order, for a metal or an insulator. They leave out the longitudinal shift, anharmonicity and the rest of the zone, so they can't show that a crystal is stable. Against 15 or more crystals' measurements, r²SCAN's and HSE06's highest frequency was typically 2 or 3% off, more if soft. Our DFT code gives the force constants, or VASP the forces on displaced atoms, from which our own scripts take them. The scripts impose the crystal's symmetry and the acoustic sum rule, and find the modes."}, "notes": ["Our DFT code calculated the vibrations at Γ by perturbation theory in revPBE+D3, for the relaxed crystal."], "values": {"lowest_optical_vibration_at_Γ_in_cm⁻¹": 33, "highest_vibration_at_Γ_without_the_longitudinal_shift_in_cm⁻¹": 311}, "structure": {"cell": {"a": 3.257, "c": 12.452}, "sites": [["W", "2c", "1/3", "2/3", 0.25], ["Se", "4f", "1/3", "2/3", 0.6144]], "relaxed_in": "revPBE+D3", "starting_structure": "a measured one from the Crystallography Open Database"}, "notes_on_the_results": {"notes": ["Optical vibrations at Γ in cm⁻¹, each with the element that has the largest share of its kinetic energy: 33 (×2, 54% W), 57 (56% W), 172 (×2, 100% Se), 176 (×2, 100% Se), 245 (×2, 54% Se), 246 (×2, 54% Se), 247 (100% Se), 257 (100% Se), 306 (54% Se), 311 (56% Se). In a polar crystal these are the transverse frequencies.", "Each element's frequency in cm⁻¹, if one of its atoms moved in every primitive cell, all in step, with the other atoms held, as a root mean square over sites and directions: W 182 and Se 201. That leaves out the forces between an atom and its own copies, the nearest 3.3 Å away, so an atom that moved alone could be far faster. The root mean square of all the frequencies at Γ, with the three acoustic ones as zero, is 195 cm⁻¹."]}, "run_times": {"this_calculation": ["Our DFT code, revPBE+D3 DFPT Γ-point phonons with their ground state (6 atoms, 192 k-points): 18 s on 4 vCPUs (AMD EPYC)."]}}